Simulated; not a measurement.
{"formula": "GeP2", "space_group": "Pbam", "property": "electric field gradients and quadrupole couplings", "method": {"name": "r²SCAN+rVV10", "program": "dft", "known_error": "In our tests on 74 crystals, 83 quadrupole couplings of various elements lay typically 10% from the measured ones, and within 25% four times in five, though small ones can be far off."}, "notes": ["The gradients are for atoms at rest. Vzz is the tensor's principal value of largest size. A coupling is the size of eQVzz/h, for the isotope's tabulated quadrupole moment Q (Stone, IAEA, INDC(NDS)-0833, 2021). A site's number counts its element's sites in the structure's order.", "The remaining notes are on the crystal's structure and ground state.", "The gap in r²SCAN+rVV10 is typically 20 to 30% too narrow, by our tests."], "caution": "Some of these results are doubtful; see the notes after them.", "structure": {"cell": {"a": 10.056, "b": 14.477, "c": 3.504}, "sites": [["Ge", "4g", 0.0849, 0.1429, 0], ["Ge", "4h", 0.1978, 0.7686, 0.5], ["P", "4g", 0.1561, 0.2957, 0], ["P", "4g", 0.2242, 0.5486, 0], ["P", "4h", 0.0542, 0.8959, 0.5], ["P", "4h", 0.1123, 0.6121, 0.5]], "relaxed_in": "r²SCAN+rVV10", "starting_structure": "a guess, made by putting other elements into another crystal's structure, and relaxing or resizing it with learned potentials"}, "values": {"sites": {"Ge1": {"Vzz_1e21_V_per_m2": -2.27, "asymmetry": 0.86, "Vzz_axis": "at 49° to its shortest bond (to P)", "isotope": "73Ge", "quadrupole_coupling_size_MHz": 10.7, "highest_NQR_line_MHz": 1.68}, "Ge2": {"Vzz_1e21_V_per_m2": 1.38, "asymmetry": 0.88, "Vzz_axis": "towards a neighbouring P", "isotope": "73Ge", "quadrupole_coupling_size_MHz": 6.52, "highest_NQR_line_MHz": 1.01}, "P1": {"Vzz_1e21_V_per_m2": -3.34, "asymmetry": 0.34}, "P2": {"Vzz_1e21_V_per_m2": -8.37, "asymmetry": 0.24}, "P3": {"Vzz_1e21_V_per_m2": -4.7, "asymmetry": 0.48}, "P4": {"Vzz_1e21_V_per_m2": -8.56, "asymmetry": 0.17}}}, "ground_state": {"method": "r²SCAN+rVV10", "program": "dft", "energy_above_hull_meV_per_atom": 3, "magnetic_order": "none"}, "notes_on_the_results": {"notes": ["By Löwdin's projections, Ge1's p orbital along the axis of Vzz holds 0.83 electrons, and the two across it 0.82 each on average; Ge2's p orbital along the axis of Vzz holds 0.84 electrons, and the two across it 0.82 each on average. These counts move charge from anions to cations, so they compare only between sites with like neighbours, and to about 0.03 electron. In our tests an imbalance of under 0.2 electron followed the gradient poorly.", "Where the asymmetry is near 1, Vzz's sign and axis say little.", "The remaining notes are on the crystal's structure and ground state.", "Learned potentials relaxed some other structures of this formula and put them higher, and DFT didn't calculate them, so one may still be lower."]}, "run_times": {"this_property": ["r²SCAN+rVV10 single point with electric field gradients (24 atoms, 84 k-points): 12 s on 16 vCPUs (AMD EPYC).", "r²SCAN+rVV10 single point (24 atoms, 84 k-points): 18 s on 16 vCPUs (AMD EPYC).", "Together these used 8.0 vCPU-minutes."]}}